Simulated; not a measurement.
{"formula": "CaNi2Sb2", "space_group": "P4/nmm", "property": "electric field gradients and quadrupole couplings", "method": {"name": "r²SCAN", "program": "our DFT code", "known_error": "In our tests on 74 crystals, 83 quadrupole couplings of various elements lay typically 10% from the measured ones, and within 25% four times in five, though small ones can be far off."}, "notes": ["The gradients are for atoms at rest. Vzz is the tensor's principal value of largest size. A coupling is the size of eQVzz/h, for the isotope's tabulated quadrupole moment Q (Stone, IAEA, INDC(NDS)-0833, 2021). A site's number counts its element's sites in the structure's order.", "Spin–orbit coupling is left out, which can move the gradients at and beside Sb. In our tests it moved some heavy elements' by next to nothing, and Bi's in Bi₂Se₃ by over half."], "caution": "Some of these results are doubtful; see the notes after them.", "values": {"sites": {"Ca": {"Vzz_1e21_V_per_m2": 0.59, "asymmetry": 0.0, "isotope": "43Ca", "quadrupole_coupling_size_MHz": 0.581, "highest_NQR_line_MHz": 0.125}, "Ni1": {"Vzz_1e21_V_per_m2": -0.43, "asymmetry": 0.0, "isotope": "61Ni", "quadrupole_coupling_size_MHz": 1.7, "highest_NQR_line_MHz": 0.851}, "Ni2": {"Vzz_1e21_V_per_m2": -1.9, "asymmetry": 0.0, "isotope": "61Ni", "quadrupole_coupling_size_MHz": 7.43, "highest_NQR_line_MHz": 3.71}, "Sb1": {"Vzz_1e21_V_per_m2": -19.4, "asymmetry": 0.0, "Vzz_axis": "along c", "isotope": "121Sb", "quadrupole_coupling_size_MHz": 255, "highest_NQR_line_MHz": 76.4}, "Sb2": {"Vzz_1e21_V_per_m2": -0.45, "asymmetry": 0.0, "Vzz_axis": "along c (towards a neighbouring Ni)", "isotope": "121Sb", "quadrupole_coupling_size_MHz": 5.97, "highest_NQR_line_MHz": 1.79}}}, "structure": {"origin_choice": 2, "cell": {"a": 4.408, "c": 10.141}, "sites": [["Ca", "2c", 0.25, 0.25, 0.238], ["Ni", "2a", 0.75, 0.25, 0], ["Ni", "2c", 0.25, 0.25, 0.6263], ["Sb", "2b", 0.75, 0.25, 0.5], ["Sb", "2c", 0.25, 0.25, 0.8728]], "relaxed_in": "r²SCAN", "starting_structure": "a calculated one, made by putting other elements into a structure from the Materials Project or the Crystallography Open Database and relaxing it with the learned potential PET-OMat"}, "ground_state": {"method": "r²SCAN", "program": "our DFT code", "energy_above_hull_meV_per_atom": 13, "magnetic_order": "none"}, "notes_on_the_results": {"notes": ["By Löwdin's projections, Sb1's p orbital along the axis of Vzz holds 1.38 electrons, and the two across it 1.09 each on average; Sb2's p orbital along the axis of Vzz holds 1.27 electrons, and the two across it 1.31 each on average. These counts move charge from anions to cations, so they compare only between sites with like neighbours, and to about 0.03 electron. In our tests such counts followed large changes of a gradient, but not always those of about 10%.", "The gradient at Ni1 and Ni2 is less sure than the known error says. In our repeats of gradients over 0.3 × 10²¹ V/m² that passed our other checks, our DFT code's and VASP's sizes differed by over a quarter at 17 of 48 sites of Ni and 12 of 44 of Ir, against 4% of all others.", "At Ca, Ni1 and Ni2, a coarser mesh of k-points may change the gradient by up to a quarter, or by 0.04 × 10²¹ V/m² where it is small."]}, "run_times": {"this_property": ["Our DFT code, r²SCAN single point with electric field gradients, 2 runs (10 atoms): 15 s (968 k-points) and 22 s (2,028 k-points) on 16 vCPUs (AMD EPYC).", "Our DFT code, r²SCAN single point (10 atoms, 432 k-points): 33 s on 4 vCPUs (AMD EPYC).", "Together these used 12 vCPU-minutes."]}}